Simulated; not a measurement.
{"formula": "MnSn2", "space_group": "I4/mcm", "property": "relaxed structure and ground state", "method": {"name": "PBE", "program": "VASP 6.6.1", "in_general": "The crystal is relaxed with density functional theory in VASP, a plane-wave PAW code, using PBE, a GGA functional, with spin. DFT starts from a learned potential's guess (PET-MAD or PET-OMat) where that lies near the starting structure, and from the starting structure too where the guess goes far. A few collinear magnetic orders are tried wherever a moment survives, and the relaxation keeps the starting symmetry unless such an order lowers it. All this is at 0 K, for perfectly ordered crystals, without zero-point energy, spin–orbit coupling, a Hubbard U or long-range dispersion forces. VASP gives the energies, forces and stresses, and our own optimiser moves the atoms and the cell, with the stress corrected for the finite cutoff."}, "values": {"volume_Å3_per_atom": 20.13, "density_g_per_cm3": 8.04, "formation_energy_eV_per_atom": 0.029, "band_gap_eV": 0.0, "magnetic_order": "antiferromagnetic", "net_spin_moment_μB_per_formula_unit": 0.0, "largest_atomic_spin_moment_μB": 2.68}, "structure": {"cell": {"a": 6.666, "c": 5.436}, "sites": [["Mn", "4a", 0, 0, 0.25], ["Sn", "8h", 0.1632, 0.6632, 0]], "relaxed_in": "PBE", "starting_structure": "a measured one from the Crystallography Open Database", "before_relaxation": {"space_group": "I4/mcm", "cell": {"a": 6.644, "c": 5.421}, "sites": [["Mn", "4a", 0, 0, 0.25], ["Sn", "8h", 0.1614, 0.6614, 0]]}}, "measured": ["Measured at 157 K: a = 6.644 Å and c = 5.421 Å (Dong and DiSalvo, Acta Crystallographica E, 2005; COD 2207460). The relaxed volume is 0.9% larger. In the measured cell, the relaxed fractional coordinates put every atom within 0.02 Å of its measured place."], "notes_on_the_results": {"notes": ["Relaxed MnSn₂: space group I4/mcm, 6 atoms in the primitive cell, 20.13 Å³ per atom, 8.04 g/cm³", "Neighbours: Mn has 2 Mn at 2.72 Å and 8 Sn at 2.84 Å. Sn has 4 Mn at 2.84 Å and 11 Sn at 3.08 to 3.53 Å.", "Formation energy: 0.029 eV per atom, from α-Mn (space group I-43m, taken as ferrimagnetic, unlike the real metal) and grey Sn (space group Fd-3m).", "Magnetism: antiferromagnetic, with no net moment. Spins are parallel out to 2.72 Å, and opposed in half of the Mn–Mn pairs at 4.71 Å and in 2/5 at 5.44 Å. The spins form alternating (110) layers, 4.7 Å apart. The moments within atomic spheres, whose radii are about 0.4 of each atom's shortest bond and so grow with it, are Mn ±2.68; Sn ±0.07 and 0.00 μB.", "This is the lowest state found from 15 collinear starts. On the structure relaxed from parallel spins, rougher runs with fewer k-points give the states these energies in meV per Mn, by the share of Mn–Mn pairs that are opposed: parallel, 0; this order (none at 2.71 Å and half at 4.70 Å), +0.3; half at 2.71 Å and all at 4.70 Å, +6.7; half at 2.71 Å and half at 4.70 Å, +54; all at 2.71 Å and all at 4.70 Å, +108. With each relaxed and with the full k-points, this state lies 8.2 meV per Mn below parallel spins. The list leaves out further states, from +80 up.", "This order strains the crystal by up to 0.3%, which is averaged out in the structure above.", "Band gap (PBE): none, so it is a metal. The density of states at the Fermi level, averaged over about 0.1 eV, is 0.60 per eV per atom."]}, "run_times": {"this_calculation": ["VASP, PBE single point, 21 runs: from 18 s (6 atoms, 192 k-points, light settings) to 10 min (12 atoms, 256 k-points, spin-polarised) on 16 vCPUs, summing to 46 min.", "VASP, PBE single point, 3 runs (24 atoms, spin-polarised): from 6.2 min (64 k-points, light settings) to 13 min (128 k-points) on 32 vCPUs (AMD EPYC), summing to 26 min.", "The learned potential PET-OMat, finite-difference Hessian to precondition DFT's relaxation, 4 runs: from 9 s (12 atoms) to 13 s (24 atoms) on 4 vCPUs (AMD EPYC), summing to 48 s.", "VASP, PBE relaxation, 3 runs (spin-polarised, 3 steps): from 2.6 min (6 atoms, 192 k-points) to 19 min (12 atoms, 256 k-points) on 16 vCPUs, summing to 28 min.", "VASP, PBE relaxation (24 atoms, 75 k-points, spin-polarised, 4 steps): 25 min on 32 vCPUs (AMD EPYC).", "VASP, PBE single point with band energies (12 atoms, 256 k-points, bands at 109 k-points, spin-polarised): 25 min on 16 vCPUs (AMD EPYC).", "Together these used 53 vCPU-hours."]}}